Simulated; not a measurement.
{"formula": "Sr2HoRuO6", "space_group": "P2_1/c", "property": "altermagnetism and spin splitting", "method": {"name": "r²SCAN", "program": "our DFT code", "known_error": "Its classing of a given order agreed with a second analysis for all 137 antiferromagnets in our tests, and r²SCAN overstated the largest splitting by 40% in the one metal that we set against photoemission (Yang et al., arXiv:2405.12575)."}, "notes": ["A mean splitting is over a k-mesh with points where symmetry allows no splitting, which in our tests made it typically 5% too low, and can hide most of a small one.", "The class leaves out the moments of the 4f electrons that are held in the core, and so holds only while those have no order of their own.", "The remaining notes are on the crystal's structure and ground state.", "Ho is calculated as trivalent, with its 4f electrons held in the core, so their moment and levels are left out. Its PAW file is pslibrary's, regenerated with an added f projector that was set by agreement with VASP.", "r²SCAN can choose the wrong magnetic order, or give one to a crystal that really has none."], "caution": "Some of these results are doubtful; see the notes after them.", "structure": {"cell": {"a": 5.757, "b": 5.79, "c": 9.953, "beta": 125.02}, "sites": [["Sr", "4e", 0.2579, 0.0323, 0.7508], ["Ho", "2a", 0, 0, 0], ["Ru", "2d", 0.5, 0, 0.5], ["O", "4e", 0.1955, 0.0161, 0.2659], ["O", "4e", 0.2687, 0.7015, 0.0366], ["O", "4e", 0.3392, 0.2303, 0.038]], "relaxed_in": "r²SCAN", "starting_structure": "a measured one from the Crystallography Open Database"}, "values": {"is_altermagnet_without_4f_moments": true, "largest_spin_moment_within_a_sphere_without_4f_moments_μB": 1.6, "wave_type": "d", "mean_splitting_in_the_top_1_eV_of_filled_states_eV": 0.014, "mean_splitting_in_the_bottom_1_eV_of_empty_states_eV": 0.008, "largest_splitting_in_those_filled_states_eV": 0.109, "is_clearly_below_other_sorts_of_order": false, "best_other_order_less_best_altermagnet_meV_per_magnetic_atom": -0.7}, "ground_state": {"method": "r²SCAN", "program": "our DFT code", "energy_above_hull_meV_per_atom": 0, "magnetic_order_without_4f_moments": "antiferromagnetic"}, "notes_on_the_results": {"notes": ["These values belong to the calculated collinear order, which may well not be the real one, and another order would have others. With no atom moved, an order that alternates from cell to cell lies 0.7 meV per Ru lower than the order that the search found.", "In the calculated order, spins are opposed in 2/3 of the Ru–Ru pairs at 5.76 Å and in 2/3 at 5.78 Å. The real crystal's pattern can be another.", "It is an altermagnet, of d-wave type. No translation or inversion takes one spin's atoms to the other's, but a twofold screw rotation does. So the two spins' bands are split, with a sign that changes across two surfaces through Γ. Of the orders that were searched, the best that isn't an altermagnet lies within 0.5 meV per Ru of it, which is too close to rank. That compares the best order of each sort on the structure and k-points of the search's rougher runs, and so leaves out what each gains by relaxing. The two oppose about the same shares of the near pairs of spins, so a list of orders by those shares may show them as one. An order that alternates from cell to cell is no altermagnet. For each of the 7 distinct ways to double the cell, the one that is most like this order was also run, with no atom moved from this order's own relaxed structure. The lowest of those, which alternates across the (110) planes, lies 0.7 meV per Ru lower. The energy that is given for the best other order counts the lowest of the doubled cells too.", "The splittings leave out spin–orbit coupling, and are between each band and the same band of the other spin at its k-point. The largest splitting found in the top 1 eV of the filled states is 0.11 eV, between −1.01 and −0.90 eV from the valence top, at a point near k = (0.3, 0.3, 0.08). Bands are paired in order of energy, which understates a splitting where they cross. Here k is in the reciprocal axes of the conventional cell.", "The remaining notes are on the crystal's structure and ground state.", "Without a U, the gap in r²SCAN of a compound with moments on an open d shell can be several times too narrow.", "The ground state leaves out spin–orbit coupling, which is strong on Ru, and can change or remove the moments, and with them the order and any gap."]}, "run_times": {"this_property": ["Our DFT code, r²SCAN single point, 8 runs (spin-polarised): from 17 s (20 atoms, 64 k-points) to 47 s (40 atoms, 32 k-points) on 16 vCPUs (AMD EPYC), summing to 4.5 min."]}}